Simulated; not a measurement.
{"what": "One C atom of 25 eV hits a monolayer of MoS₂, along the normal, as an ion from a plasma would", "aimed_at": "a point 0.1 Å from the highest Mo atom", "series": "Other records change one of the energy, the projectile, the angle, the aim and the surface.", "method": "Born–Oppenheimer dynamics on r²SCAN forces from plane-wave PAW DFT in VASP, at a cutoff of 400 eV, with the PAW files S_GW, Mo_sv_GW and C_GW_new, the Γ point, Gaussian smearing of 0.08 eV and no dipole correction. Our script moved the atoms by velocity Verlet, with a varying time step. The slab was relaxed in r²SCAN, to forces of 0.01 eV/Å, and starts at rest, with no thermal or zero-point motion. The C arrives as a neutral atom with 25 eV far from the surface, and stands for an ion that has been neutralised on its way in. It starts spin-polarised, and the total spin is free to change. A lower spin is tried as it nears an atom, and is taken once it's the lower state, with the difference going into the projectile's motion. Atoms over 7.1 Å to the side of the first contact have a weak friction, which takes up what would have spread sideways, unless the projectile has touched them or they're off their sites. Spin-polarised states are tried as atoms come loose. They're also tried every 70 steps while a bond is broken. Up to 32 more trials come every four steps while a recoil of B, C, N, O, S, Se, Mo or W that has been torn from its bonds has no moment, or has come back with a high spin (when a lower one is tried), and up to 20 of them every ten steps while a bond is broken and there's no spin. A torn recoil counts as loose. If a trial's state is lower, and the atom or group that gains the moment is loose, that gets the difference back as motion, having been pulled back by too high a state. Otherwise the difference is lost. Whatever comes clear of the slab is taken out of the cell, and its energy is corrected for the rest of its way by calculating it and the slab apart. The run ends 60 fs after the last atom had 1 eV or was on its way out, or at a limit of time or steps. It goes on for up to 510 fs after the hardest collision while a halogen, or a projectile heavier than He, is driven in and most of the energy is potential, since it may then rebound. If a bond has changed, or the slab has gained or lost an atom, it's then relaxed with its back held, which is a sudden quench.", "surface": "The sheet has the bulk crystal's lattice, and hangs free. For this impact it was repeated sideways, to 2.25 times the area. The cell is Mo₃₆S₇₂, over 314 Å², and 3.1 Å thick.", "known_errors": "This is one trajectory, and no yield or mean. The first collision changes smoothly with the aim and the energy, but what leaves and what damage stays can change wholly with a shift of a few tenths of an Å, as a real surface's vibrations would bring. The surface is undamaged, where one under a plasma is soon disordered. The electrons stay in their ground state, so an ion's neutralisation energy and any heating of the electrons are left out. Along the part of its path that lies no more than 1 Å outside the slab, Lindhard and Scharff's formula puts the projectile's loss to them at 1.4 eV (6% of its energy), which is only a rough guide for so slow an atom. A real atom needs spin–orbit coupling to change its total spin, and so may well keep it through a collision in which this one loses it. The usual cells' sizes and frictions were tested with the learned potential NEP89 and a ZBL repulsion, on 780 impacts of Ar at 25 to 75 eV on 13 surfaces, against cells of about 800 to 1,500 atoms, which for the amorphous ones were wider but no deeper. The projectile's fate was the same in 97%, and the energy that it kept differed by a mean 0.4% of the impact's. Where either cell lost an atom off its top, both lost as many in about 70%. The counts of broken bonds differed by 28% of their mean. The sheet has no substrate, which would stiffen it, and could catch or send back what passes through. This sort of impact hasn't been checked against measurements.", "depths": "Depths count down from the host's top, which is the highest atom of its own elements in the slab at rest, outside any loose molecule, and are negative above that. Bonds are judged by distance.", "first_atoms_near_the_line_of_flight_in_r²SCAN": [{"atom": "S", "depth_Å": 0.0, "off_the_line_by_Å": 1.77, "bonded_to": "3 Mo", "its_shortest_bond_Å": 2.4, "Bader_charge_e": -0.65}, {"atom": "S", "depth_Å": 0.0, "off_the_line_by_Å": 1.8, "bonded_to": "3 Mo", "its_shortest_bond_Å": 2.4, "Bader_charge_e": -0.65}, {"atom": "S", "depth_Å": 0.0, "off_the_line_by_Å": 1.93, "bonded_to": "3 Mo", "its_shortest_bond_Å": 2.4, "Bader_charge_e": -0.65}, {"atom": "Mo", "depth_Å": 1.56, "off_the_line_by_Å": 0.1, "bonded_to": "6 S", "its_shortest_bond_Å": 2.4, "Bader_charge_e": 1.29}], "the_hardest_collision": {"about": "The step with the greatest force on the projectile, before anything had left. Its potential energy counts from the slab at rest and the projectile far away, and is a single point in each method on r²SCAN's structures.", "fs": 18.7, "depth_Å": 0.44, "nearest_atom": "Mo", "distance_Å": 1.17, "r²SCAN_force_eV_per_Å": 94.6, "the_projectile's_kinetic_energy_eV": 0.93, "potential_energy_eV": {"r²SCAN": 21.09, "r²SCAN+rVV10": 21.0, "PBEsol": 19.88, "RPBE": 21.43}, "the_methods'_spread": "1.55 eV, which is 6% of the impact's energy"}, "starting_structure": {"about": "36 atoms at and beneath the first contact, relaxed in r²SCAN. All places are in Cartesian Å, with x and y from the aim, and z from the host's top. The line of flight crosses x = y = 0 at z = -1.56.", "cell": [[-19.039, 0.0, 0.0], [-9.52, -16.488, 0.0], [0.0, 0.0, 17.1]], "r²SCAN_gap_on_these_k-points_eV": 1.78, "atoms": ["S 1.49 -0.95 0.00", "S -0.09 1.80 0.00", "S -1.68 -0.95 0.00", "S 3.08 1.80 0.00", "S -0.09 -3.70 0.00", "S -3.27 1.80 0.00", "S 4.66 -0.95 0.00", "S 1.49 4.55 0.00", "S 3.08 -3.70 0.00", "S -1.68 4.55 0.00", "S -3.27 -3.70 0.00", "S -4.85 -0.95 0.00", "Mo -0.09 -0.03 -1.56", "Mo 3.08 -0.03 -1.56", "Mo 1.49 2.71 -1.56", "Mo 1.49 -2.78 -1.56", "Mo -1.68 2.71 -1.56", "Mo -1.68 -2.78 -1.56", "Mo -3.27 -0.03 -1.56", "Mo 4.66 2.71 -1.56", "Mo 4.66 -2.78 -1.56", "Mo -0.09 5.46 -1.56", "Mo -0.09 -5.53 -1.56", "Mo -4.85 2.71 -1.56", "S 1.49 -0.95 -3.11", "S -0.09 1.80 -3.11", "S -1.68 -0.95 -3.11", "S 3.08 1.80 -3.11", "S -0.09 -3.70 -3.11", "S -3.27 1.80 -3.11", "S 4.66 -0.95 -3.11", "S 1.49 4.55 -3.11", "S 3.08 -3.70 -3.11", "S -1.68 4.55 -3.11", "S -3.27 -3.70 -3.11", "S -4.85 -0.95 -3.11"]}, "run_times": ["r²SCAN relaxation in VASP (108 atoms): 1,553 s on 32 vCPUs (AMD EPYC).", "single points of a free atom or molecule in VASP, in several spin states (r²SCAN) (1 atoms): 41 s on 16 vCPUs (Intel Xeon).", "a leg of a r²SCAN trajectory in VASP, 10 runs (109 atoms): 7,298 to 8,351 s each on 32 vCPUs (AMD EPYC, Intel Xeon).", "r²SCAN relaxation in VASP, after an impact (108 atoms): 9,764 s on 32 vCPUs (AMD EPYC).", "single points in VASP (r²SCAN, r²SCAN+rVV10, PBEsol, RPBE), 2 runs (108 to 109 atoms): 617 to 1,070 s each on 32 vCPUs (AMD EPYC, Intel Xeon).", "single points of a free atom or molecule in VASP, in several spin states (r²SCAN, r²SCAN+rVV10, PBEsol, RPBE) (1 atoms): 68 s on 16 vCPUs (Intel Xeon).", "r²SCAN single point in VASP, with Bader's charges by critic2 (108 atoms): 309 s on 32 vCPUs (AMD EPYC)."]}